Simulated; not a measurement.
{"material": "β-Al₀.₂₅Ga₁.₇₅O₃/β-Al₀.₇₅In₀.₅Ga₀.₇₅O₃ on β-Al₀.₇₅In₀.₅Ga₀.₇₅O₃(010)", "family": "junctions of β-Ga₂O₃'s alloys", "design": {"substrate": "beta-Al0.75In0.5Ga0.75O3", "face": "010", "first": "beta-Al0.25Ga1.75O3", "second": "beta-Al0.75In0.5Ga0.75O3"}, "junction": "β-Al₀.₂₅Ga₁.₇₅O₃/β-Al₀.₇₅In₀.₅Ga₀.₇₅O₃ on β-Al₀.₇₅In₀.₅Ga₀.₇₅O₃(010)", "structure": "β-gallia", "substrate": "β-Al₀.₇₅In₀.₅Ga₀.₇₅O₃", "face": "(010)", "method": {"program": "dft", "version": "0.2.0 for most permittivities and relaxations of superlattices", "settings": "PAW at 520 eV. Each layer is relaxed in r²SCAN as a strained bulk crystal. Its band edges are those of a dielectric-dependent hybrid, which is PBE0 with its share of exact exchange set once to the inverse of the layer's electronic permittivity in r²SCAN. r²SCAN adds the shifts from a finer k-mesh and from spin–orbit coupling. The potentials at the atoms of an r²SCAN superlattice line up the two layers, whose middles are held while the interfaces relax, and the barriers are the mean of its two interfaces'."}, "check_against_measurements": {"summary": "The barrier for electrons was compared with 10 measured junctions of β-(Al,Ga)₂O₃ on β-Ga₂O₃ (Bhuiyan et al., 2020, 2021 and 2023; Wakabayashi et al., 2018), each a valence offset from photoemission plus measured gaps, with up to 52% Al, which was rounded to eighths. Its mean error was 0.07 eV in a value and 0.12 eV in a change between two junctions, but nine of the ten come from one laboratory and are uncertain by 0.15 to 0.2 eV, and four are on (100), which isn't offered here since its calculated value depends by up to 0.2 eV on where the alloy's cell is cut. The barrier for holes, on which the type of alignment rests, failed its check, and the face's effect, alloys with In or more Al, other substrates and the gaps are unchecked.", "properties": {"barrier for electrons": {"bar": "met", "least_change_taken_as_resolved": "0.2 eV"}}, "failed": {"barrier for holes": "an error in a change of 0.133 eV, against a bar of 0.06 and 0.125 for predicting no change"}}, "warnings": "An alloy is one small ordered cell, the interfaces are undoped, and the atoms don't vibrate. Whether a layer could be grown, or would relax its strain, separate or take another structure, is untested.", "definitions": "The barrier for electrons is the second layer's conduction edge less the first's, and that for holes is the first's valence edge less the second's. Of the four methods, the last is the result, and the only one that the check against measurements speaks of. The substrate only sets the lattice in the plane. Strain is positive under tension, against a lattice that in an alloy is interpolated linearly between calculated ones.", "barriers_from_the_first_layer_into_the_second_eV": {"r²SCAN": {"electrons": -0.138, "holes": -0.025}, "HSE06": {"electrons": -0.198, "holes": -0.031}, "dielectric-dependent hybrid": {"electrons": -0.159, "holes": 0.053}, "that hybrid with spin–orbit coupling": {"electrons": -0.159, "holes": 0.054}}, "calculated_alignment": "between straddling and staggered, as one barrier is under 0.1 eV", "layers": [{"material": "β-Al₀.₂₅Ga₁.₇₅O₃", "is_an_ordered_model_of_an_alloy": true, "strains_along_the_cell_vectors_in_the_plane_percent": [1.0, 2.07], "principal_strains_in_the_plane_percent": [0.73, 2.73], "strain_along_the_growth_percent": -1.2, "mean_bonds_A": {"Al–O": 1.955, "Ga–O": 2.008, "Ga–O in tetrahedra": 1.854}, "electronic_permittivity_r2scan": 3.7, "share_of_exact_exchange": 0.27, "orbitals_of_the_edges_r2scan": {"valence": {"O 2p": 0.984, "Ga 4p": 0.006, "Ga 3d": 0.006}, "conduction": {"O 2s": 0.307, "O 2p": 0.027, "Al 3s": 0.04, "Ga 4s": 0.608, "Ga 4p": 0.019}}, "gap_eV": {"r²SCAN": 3.0, "HSE06": 4.133, "dielectric-dependent hybrid": 5.057, "that hybrid with spin–orbit coupling": 5.057}, "structure_before_relaxing_A": {"symbols": ["O", "O", "O", "O", "O", "O", "O", "O", "O", "O", "O", "O", "Al", "Ga", "Ga", "Ga", "Ga", "Ga", "Ga", "Ga"], "cell": [[5.843, 0.0, 0.0], [-2.785182, 12.134466, 0.0], [0.0, 0.0, 2.992128]], "positions": [[0.183175, 2.002187, 0.0], [2.807772, 2.099263, 0.0], [0.1202, 6.018695, 0.0], [2.937617, 6.115771, 0.0], [0.250045, 10.035203, 0.0], [2.874643, 10.132279, 0.0], [4.330208, 0.048538, 1.496064], [1.642636, 3.96797, 1.496064], [4.267234, 4.065046, 1.496064], [-1.209416, 8.06942, 1.496064], [1.415181, 8.166495, 1.496064], [-1.272391, 12.085928, 1.496064], [3.061336, 4.125718, 0.0], [-0.003518, 8.008747, 0.0], [1.389073, 1.941515, 1.496064], [1.668745, 10.192951, 1.496064], [4.394519, 1.092102, 0.0], [-1.336701, 11.042364, 0.0], [0.05589, 4.975131, 1.496064], [3.001927, 7.159335, 1.496064]]}, "structure_after_relaxing_A": {"symbols": ["O", "O", "O", "O", "O", "O", "O", "O", "O", "O", "O", "O", "Al", "Ga", "Ga", "Ga", "Ga", "Ga", "Ga", "Ga"], "cell": [[5.843, 0.0, 0.0], [-2.785182, 12.134466, 0.0], [0.0, 0.0, 2.986599]], "positions": [[0.191446, 2.011759, 0.0], [2.847876, 2.178901, 0.0], [0.108065, 6.000719, 0.0], [2.930523, 6.032906, 0.0], [0.23581, 10.018152, 0.0], [2.881821, 10.175176, 0.0], [4.335577, 0.057424, 1.493299], [1.668449, 3.979786, 1.493299], [4.210345, 4.113405, 1.493299], [-1.229172, 8.00927, 1.493299], [1.429535, 8.155978, 1.493299], [-1.260848, 12.124128, 1.493299], [3.037162, 4.146082, 0.0], [0.009232, 7.959422, 0.0], [1.431272, 1.954504, 1.493299], [1.648899, 10.211809, 1.493299], [4.411243, 1.124841, 0.0], [-1.337189, 11.053693, 0.0], [0.030049, 4.931118, 1.493299], [2.998081, 7.105584, 1.493299]]}}, {"material": "β-Al₀.₇₅In₀.₅Ga₀.₇₅O₃", "is_an_ordered_model_of_an_alloy": true, "strains_along_the_cell_vectors_in_the_plane_percent": [0.0, 0.0], "principal_strains_in_the_plane_percent": [-0.0, -0.0], "strain_along_the_growth_percent": 0.17, "mean_bonds_A": {"In–O": 2.14, "Al–O": 1.977, "Al–O in tetrahedra": 1.801, "Ga–O in tetrahedra": 1.841}, "electronic_permittivity_r2scan": 3.53, "share_of_exact_exchange": 0.283, "orbitals_of_the_edges_r2scan": {"valence": {"O 2p": 0.987, "Ga 3d": 0.006}, "conduction": {"O 2s": 0.272, "O 2p": 0.107, "In 5s": 0.233, "In 5p": 0.015, "Al 3s": 0.092, "Al 3p": 0.006, "Ga 4s": 0.269, "Ga 4p": 0.006}}, "gap_eV": {"r²SCAN": 2.837, "HSE06": 3.904, "dielectric-dependent hybrid": 4.951, "that hybrid with spin–orbit coupling": 4.952}, "structure_before_relaxing_A": {"symbols": ["O", "O", "O", "O", "O", "O", "O", "O", "O", "O", "O", "O", "In", "In", "Al", "Al", "Al", "Ga", "Ga", "Ga"], "cell": [[5.843, 0.0, 0.0], [-2.785182, 12.134466, 0.0], [0.0, 0.0, 3.084]], "positions": [[0.183175, 2.002187, 0.0], [2.807772, 2.099263, 0.0], [0.1202, 6.018695, 0.0], [2.937617, 6.115771, 0.0], [0.250045, 10.035203, 0.0], [2.874643, 10.132279, 0.0], [4.330208, 0.048538, 1.542], [1.642636, 3.96797, 1.542], [4.267234, 4.065046, 1.542], [-1.209416, 8.06942, 1.542], [1.415181, 8.166495, 1.542], [-1.272391, 12.085928, 1.542], [3.061336, 4.125718, 0.0], [-0.003518, 8.008747, 0.0], [1.389073, 1.941515, 1.542], [1.668745, 10.192951, 1.542], [4.394519, 1.092102, 0.0], [-1.336701, 11.042364, 0.0], [0.05589, 4.975131, 1.542], [3.001927, 7.159335, 1.542]]}, "structure_after_relaxing_A": {"symbols": ["O", "O", "O", "O", "O", "O", "O", "O", "O", "O", "O", "O", "In", "In", "Al", "Al", "Al", "Ga", "Ga", "Ga"], "cell": [[5.843, 0.0, 0.0], [-2.785182, 12.134466, 0.0], [0.0, 0.0, 3.089326]], "positions": [[0.156553, 1.780875, 0.0], [2.770455, 1.880979, 0.0], [0.160656, 5.903106, -0.0], [2.922515, 6.222724, 0.0], [0.339888, 10.239268, -0.0], [2.839329, 10.331054, 0.0], [4.353177, 0.104143, 1.544663], [1.488646, 3.723002, 1.544663], [4.35966, 3.972477, 1.544663], [-1.295361, 8.178951, 1.544663], [1.567561, 8.394303, 1.544663], [-1.289846, 12.094337, 1.544663], [2.984596, 4.045215, 0.0], [0.086758, 8.065407, -0.0], [1.306694, 1.776516, 1.544663], [1.713307, 10.384238, 1.544663], [4.373622, 1.010525, 0.0], [-1.327691, 11.105363, -0.0], [0.054679, 4.89508, 1.544663], [3.012977, 7.237094, 1.544663]]}}], "superlattice": {"thicknesses_A": {"β-Al₀.₂₅Ga₁.₇₅O₃": 10.5, "β-Al₀.₇₅In₀.₅Ga₀.₇₅O₃": 10.8}, "atoms_held": [2, 5, 9, 12, 16, 19, 22, 25, 29, 32, 36, 39, 44, 47, 50, 53, 58, 61, 64, 67, 71, 74, 78, 81, 85, 88, 93, 96, 100, 103, 107, 110, 113, 116, 121, 124, 127, 130, 135, 138], "structure_before_relaxing_A": {"symbols": ["O", "O", "O", "O", "O", "O", "O", "O", "O", "O", "O", "O", "O", "O", "O", "O", "O", "O", "O", "O", "O", "O", "O", "O", "O", "O", "O", "O", "O", "O", "O", "O", "O", "O", "O", "O", "O", "O", "O", "O", "O", "O", "Al", "Al", "Al", "Al", "Ga", "Ga", "Ga", "Ga", "Ga", "Ga", "Ga", "Ga", "Ga", "Ga", "Ga", "Ga", "Ga", "Ga", "Ga", "Ga", "Ga", "Ga", "Ga", "Ga", "Ga", "Ga", "Ga", "Ga", "O", "O", "O", "O", "O", "O", "O", "O", "O", "O", "O", "O", "O", "O", "O", "O", "O", "O", "O", "O", "O", "O", "O", "O", "O", "O", "O", "O", "O", "O", "O", "O", "O", "O", "O", "O", "O", "O", "O", "O", "O", "O", "In", "In", "In", "In", "In", "In", "In", "Al", "Al", "Al", "Al", "Al", "Al", "Al", "Al", "Al", "Al", "Ga", "Ga", "Ga", "Ga", "Ga", "Ga", "Ga", "Ga", "Ga", "Ga", "Ga"], "cell": [[5.843, 0.0, 0.0], [-2.785182, 12.134466, 0.0], [0.0, 0.0, 21.265738]], "positions": [[0.191446, 2.011759, 0.0], [0.191446, 2.011759, 2.986599], [0.191446, 2.011759, 5.973198], [0.191446, 2.011759, 8.959797], [2.847876, 2.178901, 2.986599], [2.847876, 2.178901, 5.973198], [2.847876, 2.178901, 8.959797], [0.108065, 6.000719, 0.0], [0.108065, 6.000719, 2.986599], [0.108065, 6.000719, 5.973198], [0.108065, 6.000719, 8.959797], [2.930523, 6.032906, 2.986599], [2.930523, 6.032906, 5.973198], [2.930523, 6.032906, 8.959797], [0.23581, 10.018152, 0.0], [0.23581, 10.018152, 2.986599], [0.23581, 10.018152, 5.973198], [0.23581, 10.018152, 8.959797], [2.881821, 10.175176, 2.986599], [2.881821, 10.175176, 5.973198], [2.881821, 10.175176, 8.959797], [4.335577, 0.057424, 1.493299], [4.335577, 0.057424, 4.479898], [4.335577, 0.057424, 7.466497], [1.668449, 3.979786, 1.493299], [1.668449, 3.979786, 4.479898], [1.668449, 3.979786, 7.466497], [1.668449, 3.979786, 10.453096], [4.210345, 4.113405, 1.493299], [4.210345, 4.113405, 4.479898], [4.210345, 4.113405, 7.466497], [-1.229172, 8.00927, 1.493299], [-1.229172, 8.00927, 4.479898], [-1.229172, 8.00927, 7.466497], [-1.229172, 8.00927, 10.453096], [1.429535, 8.155978, 1.493299], [1.429535, 8.155978, 4.479898], [1.429535, 8.155978, 7.466497], [-1.260848, 12.124128, 1.493299], [-1.260848, 12.124128, 4.479898], [-1.260848, 12.124128, 7.466497], [-1.260848, 12.124128, 10.453096], [3.037162, 4.146082, 0.0], [3.037162, 4.146082, 2.986599], [3.037162, 4.146082, 5.973198], [3.037162, 4.146082, 8.959797], [0.009232, 7.959422, 2.986599], [0.009232, 7.959422, 5.973198], [0.009232, 7.959422, 8.959797], [1.431272, 1.954504, 1.493299], [1.431272, 1.954504, 4.479898], [1.431272, 1.954504, 7.466497], [1.648899, 10.211809, 1.493299], [1.648899, 10.211809, 4.479898], [1.648899, 10.211809, 7.466497], [1.648899, 10.211809, 10.453096], [4.411243, 1.124841, 0.0], [4.411243, 1.124841, 2.986599], [4.411243, 1.124841, 5.973198], [4.411243, 1.124841, 8.959797], [-1.337189, 11.053693, 2.986599], [-1.337189, 11.053693, 5.973198], [-1.337189, 11.053693, 8.959797], [0.030049, 4.931118, 1.493299], [0.030049, 4.931118, 4.479898], [0.030049, 4.931118, 7.466497], [2.998081, 7.105584, 1.493299], [2.998081, 7.105584, 4.479898], [2.998081, 7.105584, 7.466497], [2.998081, 7.105584, 10.453096], [0.156553, 1.780875, 11.99776], [0.156553, 1.780875, 15.087086], [0.156553, 1.780875, 18.176412], [2.770455, 1.880979, 11.99776], [2.770455, 1.880979, 15.087086], [2.770455, 1.880979, 18.176412], [2.770455, 1.880979, 0.0], [0.160656, 5.903106, 11.99776], [0.160656, 5.903106, 15.087086], [0.160656, 5.903106, 18.176412], [2.922515, 6.222724, 11.99776], [2.922515, 6.222724, 15.087086], [2.922515, 6.222724, 18.176412], [2.922515, 6.222724, 0.0], [0.339888, 10.239268, 11.99776], [0.339888, 10.239268, 15.087086], [0.339888, 10.239268, 18.176412], [2.839329, 10.331054, 11.99776], [2.839329, 10.331054, 15.087086], [2.839329, 10.331054, 18.176412], [2.839329, 10.331054, 0.0], [4.353177, 0.104143, 10.453096], [4.353177, 0.104143, 13.542422], [4.353177, 0.104143, 16.631748], [4.353177, 0.104143, 19.721075], [1.488646, 3.723002, 13.542422], [1.488646, 3.723002, 16.631748], [1.488646, 3.723002, 19.721075], [4.35966, 3.972477, 10.453096], [4.35966, 3.972477, 13.542422], [4.35966, 3.972477, 16.631748], [4.35966, 3.972477, 19.721075], [-1.295361, 8.178951, 13.542422], [-1.295361, 8.178951, 16.631748], [-1.295361, 8.178951, 19.721075], [1.567561, 8.394303, 10.453096], [1.567561, 8.394303, 13.542422], [1.567561, 8.394303, 16.631748], [1.567561, 8.394303, 19.721075], [-1.289846, 12.094337, 13.542422], [-1.289846, 12.094337, 16.631748], [-1.289846, 12.094337, 19.721075], [2.984596, 4.045215, 11.99776], [2.984596, 4.045215, 15.087086], [2.984596, 4.045215, 18.176412], [0.086758, 8.065407, 11.99776], [0.086758, 8.065407, 15.087086], [0.086758, 8.065407, 18.176412], [0.086758, 8.065407, 0.0], [1.306694, 1.776516, 10.453096], [1.306694, 1.776516, 13.542422], [1.306694, 1.776516, 16.631748], [1.306694, 1.776516, 19.721075], [1.713307, 10.384238, 13.542422], [1.713307, 10.384238, 16.631748], [1.713307, 10.384238, 19.721075], [4.373622, 1.010525, 11.99776], [4.373622, 1.010525, 15.087086], [4.373622, 1.010525, 18.176412], [-1.327691, 11.105363, 11.99776], [-1.327691, 11.105363, 15.087086], [-1.327691, 11.105363, 18.176412], [-1.327691, 11.105363, 0.0], [0.054679, 4.89508, 10.453096], [0.054679, 4.89508, 13.542422], [0.054679, 4.89508, 16.631748], [0.054679, 4.89508, 19.721075], [3.012977, 7.237094, 13.542422], [3.012977, 7.237094, 16.631748], [3.012977, 7.237094, 19.721075]]}, "structure_after_relaxing_A": {"symbols": ["O", "O", "O", "O", "O", "O", "O", "O", "O", "O", "O", "O", "O", "O", "O", "O", "O", "O", "O", "O", "O", "O", "O", "O", "O", "O", "O", "O", "O", "O", "O", "O", "O", "O", "O", "O", "O", "O", "O", "O", "O", "O", "Al", "Al", "Al", "Al", "Ga", "Ga", "Ga", "Ga", "Ga", "Ga", "Ga", "Ga", "Ga", "Ga", "Ga", "Ga", "Ga", "Ga", "Ga", "Ga", "Ga", "Ga", "Ga", "Ga", "Ga", "Ga", "Ga", "Ga", "O", "O", "O", "O", "O", "O", "O", "O", "O", "O", "O", "O", "O", "O", "O", "O", "O", "O", "O", "O", "O", "O", "O", "O", "O", "O", "O", "O", "O", "O", "O", "O", "O", "O", "O", "O", "O", "O", "O", "O", "O", "O", "In", "In", "In", "In", "In", "In", "In", "Al", "Al", "Al", "Al", "Al", "Al", "Al", "Al", "Al", "Al", "Ga", "Ga", "Ga", "Ga", "Ga", "Ga", "Ga", "Ga", "Ga", "Ga", "Ga"], "cell": [[5.843, 0.0, 0.0], [-2.785182, 12.134466, 0.0], [0.0, 0.0, 21.265738]], "positions": [[0.218738, 1.912367, -0.113007], [0.195603, 2.007619, 2.961708], [0.191446, 2.011759, 5.973198], [0.233444, 1.920837, 9.03956], [2.842584, 2.16739, 2.987756], [2.847876, 2.178901, 5.973198], [2.828101, 2.130566, 8.984731], [0.108898, 5.897771, -0.02612], [0.103439, 5.989186, 2.969072], [0.108065, 6.000719, 5.973198], [0.129913, 6.031384, 8.959657], [2.904221, 5.998722, 3.002969], [2.930523, 6.032906, 5.973198], [2.912227, 6.006247, 8.968929], [0.313448, 10.184804, -0.099333], [0.245795, 10.029228, 2.973464], [0.23581, 10.018152, 5.973198], [0.25033, 10.056214, 8.963909], [2.87942, 10.220985, 2.97553], [2.881821, 10.175176, 5.973198], [2.882831, 10.234365, 8.988489], [4.349541, 0.090943, 1.453078], [4.335577, 0.057424, 4.479898], [4.344531, 0.077448, 7.487166], [1.654716, 3.939203, 1.477905], [1.668449, 3.979786, 4.479898], [1.662159, 3.968083, 7.463521], [1.581371, 3.834894, 10.353058], [4.183892, 4.088223, 1.518684], [4.210345, 4.113405, 4.479898], [4.21646, 4.106937, 7.433477], [-1.31101, 8.035296, 1.624159], [-1.229172, 8.00927, 4.479898], [-1.237576, 8.009198, 7.443632], [-1.263346, 8.078118, 10.322615], [1.492552, 8.201991, 1.574054], [1.429535, 8.155978, 4.479898], [1.437321, 8.166181, 7.457166], [-1.255963, 12.112191, 1.477373], [-1.260848, 12.124128, 4.479898], [-1.253719, 12.115036, 7.464578], [-1.258429, 12.133062, 10.481779], [3.004212, 4.072126, 0.05179], [3.026792, 4.114483, 3.01145], [3.037162, 4.146082, 5.973198], [3.02125, 4.086418, 8.885658], [0.017767, 7.974557, 3.022616], [0.009232, 7.959422, 5.973198], [0.028839, 8.0127, 8.903146], [1.412034, 1.912, 1.439353], [1.431272, 1.954504, 4.479898], [1.420278, 1.922848, 7.495291], [1.704601, 10.278315, 1.448398], [1.648899, 10.211809, 4.479898], [1.657848, 10.248431, 7.481533], [1.702877, 10.300163, 10.51791], [4.401529, 1.100402, -0.094292], [4.410867, 1.122929, 2.972938], [4.411243, 1.124841, 5.973198], [4.413704, 1.119775, 9.013388], [-1.322365, 11.057656, 2.981443], [-1.337189, 11.053693, 5.973198], [-1.322565, 11.077429, 8.980979], [0.01129, 4.879932, 1.499453], [0.030049, 4.931118, 4.479898], [0.028731, 4.94175, 7.470605], [2.982198, 7.058626, 1.510725], [2.998081, 7.105584, 4.479898], [2.995617, 7.0945, 7.472407], [3.007872, 7.155193, 10.409637], [0.177899, 1.843844, 12.022077], [0.156553, 1.780875, 15.087086], [0.160462, 1.83772, 18.165193], [2.792778, 1.929243, 11.978504], [2.770455, 1.880979, 15.087086], [2.781877, 1.911335, 18.185752], [2.81675, 2.114824, -0.054918], [0.121598, 5.84753, 11.99407], [0.160656, 5.903106, 15.087086], [0.091646, 5.843779, 18.206771], [2.929269, 6.242046, 12.013425], [2.922515, 6.222724, 15.087086], [2.877232, 6.208427, 18.148634], [2.897767, 6.028805, -0.039634], [0.319061, 10.190531, 12.055418], [0.339888, 10.239268, 15.087086], [0.337635, 10.209926, 18.168529], [2.885666, 10.270719, 12.078961], [2.839329, 10.331054, 15.087086], [2.853305, 10.317006, 18.151871], [2.878893, 10.271647, -0.116824], [4.355933, 0.101618, 10.551588], [4.3582, 0.102863, 13.549018], [4.353177, 0.104143, 16.631748], [4.357108, 0.069342, 19.635319], [1.515407, 3.732873, 13.529961], [1.488646, 3.723002, 16.631748], [1.570655, 3.804341, 19.817647], [4.281697, 4.05122, 10.25325], [4.356987, 3.947446, 13.523053], [4.35966, 3.972477, 16.631748], [4.23782, 4.025288, 19.924876], [-1.284933, 8.164117, 13.529507], [-1.295361, 8.178951, 16.631748], [-1.341311, 8.108531, 19.719732], [1.491285, 8.239648, 10.36851], [1.546276, 8.377283, 13.531907], [1.567561, 8.394303, 16.631748], [1.547837, 8.330031, 19.722937], [-1.277765, 12.121859, 13.552012], [-1.289846, 12.094337, 16.631748], [-1.260121, 12.152858, 19.693085], [3.026545, 4.103745, 11.933039], [2.984596, 4.045215, 15.087086], [3.011478, 4.077504, 18.225154], [0.053536, 8.000283, 11.948923], [0.086758, 8.065407, 15.087086], [0.071318, 8.012351, 18.189992], [0.020672, 8.013272, 0.018525], [1.395745, 1.863259, 10.527567], [1.319715, 1.809662, 13.57107], [1.306694, 1.776516, 16.631748], [1.381116, 1.860415, 19.663443], [1.699612, 10.358184, 13.566205], [1.713307, 10.384238, 16.631748], [1.701941, 10.33045, 19.662404], [4.398571, 1.056139, 12.046113], [4.373622, 1.010525, 15.087086], [4.388755, 1.034462, 18.147356], [-1.315078, 11.119358, 12.021245], [-1.327691, 11.105363, 15.087086], [-1.318092, 11.100782, 18.176367], [-1.321787, 11.116095, -0.06453], [0.048195, 4.898137, 10.406372], [0.057885, 4.873812, 13.550181], [0.054679, 4.89508, 16.631748], [0.020469, 4.82899, 19.764022], [3.007624, 7.250039, 13.551437], [3.012977, 7.237094, 16.631748], [2.976153, 7.139976, 19.741428]]}}, "run_times": ["r²SCAN relaxation of a strained layer in the DFT code, 2 runs (20 atoms): 48 to 49 s each on 16 vCPUs (AMD EPYC).", "r²SCAN bands and permittivity of a strained layer in the DFT code, 2 runs (20 atoms): 78 to 87 s each on 16 vCPUs (AMD EPYC).", "r²SCAN, HSE06, dielectric-dependent hybrid and spin–orbit levels of a strained layer in the DFT code, 2 runs (20 atoms): 113 to 175 s each on 16 vCPUs (AMD EPYC, Intel Xeon).", "r²SCAN relaxation of the superlattice (140 atoms): 101 s on 16 vCPUs (AMD EPYC)."]}